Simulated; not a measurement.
{"formula": "GeSi3", "space_group": "P-4m2", "property": "a dopant's or impurity's charge states, levels and formation energy", "of": {"defect": "interstitial Ti"}, "series": ["Guests between the atoms in GeSi3 (P-4m2)", "Ti between the atoms in different crystals"], "results": {"r²SCAN": {"method": {"name": "r²SCAN supercell at one k-point, searched from several starting structures in PBEsol, corrected for its size, and set against HSE06's band edges", "program": "VASP 6.6.1 for the supercells and the alignment of the band edges, and our DFT code for the host's permittivities, gap in HSE06 and competing phases, with our own scripts for the search, the relaxations and the size correction", "known_error": "As it's run here, against 10 measured levels of interstitials (all in Si or Ge), this method was 0.08 eV off on average, or 7% of the gap (18% at worst), where guessing mid-gap is 27% off. Any that it didn't find in the gap (2) count as at its edge. That passed our mark. For impurities of all sorts it missed our pass mark in Ge, since it lacked over a fifth of the levels and it often mistook the change from one guest to another: 29 levels were 24% of the gap off on average, and mostly too high. The tests of the method as it's run here weren't blind: the calculation, and our rules for which values count, were refined after results on those cases had been seen, though nothing was fitted to them. Formation energies were checked only for 8 interstitial 3d metals in Si, and were 0.43 eV (16%) from measured ones on average, and mostly too low.", "formation_energies": "They are VASP's, all lowered by 0.06 eV, which is our DFT code's difference from it on single points at a charge of +1, each with its own elements. That is because VASP's PAW files here are lighter."}, "values": {"host_band_gap_in_HSE06_eV": 0.92, "stable_charges": [2, 1, 0], "transition_levels": [{"charges": "+2/+1", "below_conduction_band_eV": 0.8}, {"charges": "+1/0", "below_conduction_band_eV": 0.06}], "formation_energy_with_fermi_level_at_valence_band_top_eV": {"-1": 4.35, "-2": 5.81}, "growth_for_these_energies": {"favours_the_defect": "most", "chemical_potentials_from_elements_at_0_K_eV": {"Ti": -1.66}, "in_equilibrium_with": ["the phases into which the crystal would decompose, in its place", "elemental Si", "solid TiSi₂ from the Materials Project"]}, "unpaired_electrons": {"+2": 2, "+1": 3, "0": 2}}, "bader_charges": {"method": "Bader's partition of r²SCAN's density in our DFT code, on VASP's structures and spins, in units of e. They are usually much smaller than formal charges.", "doubt": "For this defect, or for many in silicon, our DFT code warned of the partition, or left some electrons in basins without a nucleus. So all these charges may be far off.", "by_the_cell's_charge": {"+2": {"guest": 1.21, "nearest_neighbours": [{"element": "Ge", "count": 4, "mean_charge": -0.43, "in_the_perfect_crystal": -0.37}, {"element": "Si", "count": 6, "mean_charge": -0.19}]}, "+1": {"guest": 1.12, "nearest_neighbours": [{"element": "Ge", "count": 4, "mean_charge": -0.45, "in_the_perfect_crystal": -0.37}, {"element": "Si", "count": 6, "mean_charge": -0.18}]}, "0": {"guest": 1.08, "nearest_neighbours": [{"element": "Ge", "count": 4, "mean_charge": -0.47, "in_the_perfect_crystal": -0.37}, {"element": "Si", "count": 6, "mean_charge": -0.18}]}}}, "second_code": {"method": "Our DFT code repeated the stable states in r²SCAN as single points on VASP's structures and spins, with its own PAW files and its own energies of the elements. It then searched each for a lower electronic state, with the spin free and the atoms held. The structures, the band edges, any change in a larger supercell and any hydrogen-like estimate are taken from the first calculation, so those aren't checked.", "levels_above_valence_band": {"(+2/+1)": {"difference_as_percent_of_the_gap": 0.4}, "(+1/0)": {"difference_as_percent_of_the_gap": 0.0}}, "formation_energy_from_the_elements_in_mid_gap": {"difference_as_percent": -5.3}, "search_by_charge": {"+2": "It found no state more than 0.05 eV lower.", "+1": "It found no state more than 0.05 eV lower.", "0": "It found no state more than 0.05 eV lower."}}}, "HSE06": {"method": {"name": "HSE06 supercell at one k-point, with the atoms relaxed from where r²SCAN left them after a search in PBEsol, and corrected for its size", "program": "Our DFT code, after the semilocal runs in VASP 6.6.1, with our own scripts for the search, the relaxations and the size correction", "known_error": "As it's run here, against 9 measured levels of interstitials (all in Si or Ge), this method was 0.13 eV off on average, or 12% of the gap (28% at worst), where guessing mid-gap is 26% off. Any that it didn't find in the gap (2) count as at its edge. That missed our pass mark, since it lacked over a fifth of the levels. It gave no value for 1 more. For impurities of all sorts it missed our pass mark in Ge, since it lacked over a fifth of the levels and it often mistook the change from one guest to another: 30 levels were 24% of the gap off on average, and mostly too high. The tests of the method as it's run here weren't blind: the calculation, and our rules for which values count, were refined after results on those cases had been seen, though nothing was fitted to them."}, "values": {"host_band_gap_eV": 0.91, "stable_charges": [2, 1, 0], "further_charges_may_be_stable": true, "transition_levels": [{"charges": "+2/+1", "below_conduction_band_eV": 0.8}, {"charges": "+1/0", "above_valence_band_eV": null, "below_conduction_band_eV": null}]}}, "DD-RSH-CAM": {"method": {"name": "DD-RSH-CAM supercell at one k-point, with the atoms relaxed from where r²SCAN left them after a search in PBEsol, and corrected for its size", "program": "Our DFT code, after the semilocal runs in VASP 6.6.1, with our own scripts for the search, the relaxations and the size correction", "known_error": "As it's run here, against 9 measured levels of interstitials (all in Si or Ge), this method was 0.23 eV off on average, or 20% of the gap (54% at worst), and mostly too high, where guessing mid-gap is 26% off. Any that it didn't find in the gap (2) count as at its edge. That missed our pass mark, since it lacked over a fifth of the levels. It gave no value for 1 more. For impurities of all sorts it missed our pass mark in Ge, since it lacked over a fifth of the levels and it often mistook the change from one guest to another: 30 levels were 23% of the gap off on average, and mostly too high. The tests of the method as it's run here weren't blind: the calculation, and our rules for which values count, were refined after results on those cases had been seen, though nothing was fitted to them."}, "values": {"stable_charges": [2, 1, 0], "further_charges_may_be_stable": true, "transition_levels": [{"charges": "+2/+1", "below_conduction_band_eV": 0.73}, {"charges": "+1/0", "above_valence_band_eV": null, "below_conduction_band_eV": null}]}}}, "formation_energy_from_the_elements_in_mid_gap": {"about": "The guest comes from its element at 0 K, and any atom that it replaces returns to its own, so no compound limits their chemical potentials. The Fermi level is in the middle of HSE06's gap, and each method has its own lowest charge there. The elements have r²SCAN's structures and magnetic orders in each method, but for weak moments and moves worth under 0.05 eV, and any change that r²SCAN found in a larger supercell is added in each. Unless it's noted otherwise, the r²SCAN and rev-vdW-DF2 values are VASP's, shifted by our DFT code's difference from it on single points in r²SCAN. The HSE06 value comes from the same code and supercells as its levels, with no dispersion forces. The rev-vdW-DF2 value comes from single points in VASP on r²SCAN's structures and spins, at each charge within 0.5 eV of the lowest in r²SCAN. HSE06's and rev-vdW-DF2's formation energies haven't been checked against measurements.", "r²SCAN": {"program": "VASP, shifted towards our DFT code", "charge": 1}, "HSE06": {"no_value": "It isn't settled in this method."}, "rev-vdW-DF2": {"program": "VASP, shifted towards our DFT code", "charge": 1}}, "explaining_quantities": {"about": "These are for the first supercell, and the charges that came out stable, except those whose energy is only an estimate. Each functional relaxes from the last one's structure, and stops once it's predicted to gain under 8 meV more (16 in r²SCAN, after its first step), so distances may be a few hundredths of an Å off its own minimum, or still the last one's. One k-point can split bonds that should be equal, by as much as 6% for a soft centre in a narrow gap, and so a splitting of that size doesn't show a real distortion. A guest's move off its site may be false too. Orbitals are Kohn–Sham ones at the supercell's one k-point, which misses the band edges, and count from that functional's own valence-band top with no correction for the cell's charge, so they aren't transition levels. The nearest atoms needn't all be bonded.", "host_band_edges_on_r²SCAN's_structure_with_the_mean_potentials_aligned": {"r²SCAN": {"valence_band_top_eV": 0.0, "conduction_band_bottom_eV": 0.57}, "HSE06": {"valence_band_top_eV": -0.23, "conduction_band_bottom_eV": 0.69}}, "host_static_permittivity_in_r²SCAN_principal_values": [12.4, 12.4, 12.4], "r²SCAN": {"moments_and_shares": "within VASP's atomic spheres", "by_charge": {"+2": {"no_atom_moved_in_this_functional": true, "nearest_atoms_Å": {"Si": [2.5, 2.5, 2.5, 2.5, 2.7, 2.85], "Ge": [2.79, 2.8, 2.81, 2.82]}, "the_cell's_moment_μB": 2, "moment_on_the_guest_μB": 1.18, "highest_filled_orbital": {"eV": -0.06, "percent_on_the_guest": 62}, "lowest_empty_orbital": {"eV": 0.34, "percent_on_the_guest": 56}}, "+1": {"nearest_atoms_Å": {"Si": [2.49, 2.49, 2.49, 2.5, 2.78, 2.8], "Ge": [2.8, 2.8, 2.8, 2.81]}, "largest_move_of_a_host_atom_Å": 0.1, "the_cell's_moment_μB": 3, "moment_on_the_guest_μB": 1.48, "highest_filled_orbital": {"eV": 0.21, "percent_on_the_guest": 56}, "lowest_empty_orbital": {"eV": 0.83, "percent_on_the_guest": 37}}, "0": {"nearest_atoms_Å": {"Si": [2.47, 2.47, 2.48, 2.5, 2.78, 2.8], "Ge": [2.77, 2.8, 2.81, 2.83]}, "the_cell's_moment_μB": 2, "moment_on_the_guest_μB": 1.08, "highest_filled_orbital": {"eV": 0.65, "percent_on_the_guest": 44}, "lowest_empty_orbital": {"eV": 0.92, "percent_on_the_guest": 32}}}}, "HSE06": {"moments_and_shares": "Hirshfeld's and Voronoi's, in our DFT code", "by_charge": {"+2": {"nearest_atoms_Å": {"Si": [2.5, 2.51, 2.51, 2.51, 2.71, 2.85], "Ge": [2.79, 2.81, 2.81, 2.82]}, "largest_move_of_a_host_atom_Å": 0.14, "the_cell's_moment_μB": 2, "moment_on_the_guest_μB": 1.25, "highest_filled_orbital": {"eV": -0.24, "percent_on_the_guest": 31}, "lowest_empty_orbital": {"eV": 0.83, "percent_on_the_guest": 30}}, "+1": {"no_atom_moved_in_this_functional": true, "nearest_atoms_Å": {"Si": [2.49, 2.49, 2.49, 2.5, 2.78, 2.8], "Ge": [2.8, 2.8, 2.8, 2.81]}, "largest_move_of_a_host_atom_Å": 0.1, "the_cell's_moment_μB": 3, "moment_on_the_guest_μB": 1.56, "highest_filled_orbital": {"eV": 0.18, "percent_on_the_guest": 32}, "lowest_empty_orbital": {"eV": 1.27, "percent_on_the_guest": 11}}}}, "DD-RSH-CAM": {"moments_and_shares": "Hirshfeld's and Voronoi's, in our DFT code", "by_charge": {"+2": {"nearest_atoms_Å": {"Si": [2.51, 2.51, 2.52, 2.52, 2.71, 2.85], "Ge": [2.79, 2.81, 2.81, 2.81]}, "largest_move_of_a_host_atom_Å": 0.15, "the_cell's_moment_μB": 2, "moment_on_the_guest_μB": 1.29, "highest_filled_orbital": {"eV": -0.34, "percent_on_the_guest": 20}, "lowest_empty_orbital": {"eV": 0.88, "percent_on_the_guest": 24}}, "+1": {"nearest_atoms_Å": {"Si": [2.5, 2.5, 2.5, 2.5, 2.78, 2.79], "Ge": [2.8, 2.8, 2.8, 2.8]}, "largest_move_of_a_host_atom_Å": 0.1, "the_cell's_moment_μB": 3, "moment_on_the_guest_μB": 1.57, "highest_filled_orbital": {"percent_on_the_guest": 29}, "lowest_empty_orbital": {"eV": 1.22, "percent_on_the_guest": 9}}}}}, "structure": {"host": {"relaxed_in": "r²SCAN", "relaxed_by": "our DFT code", "cell": {"a": 3.886, "c": 5.493}, "sites": [["Ge", "1a", 0, 0, 0], ["Si", "1c", 0.5, 0.5, 0.5], ["Si", "2g", 0, 0.5, 0.2549]], "starting_structure": "an ordered model of a disordered alloy, made by putting other elements into a structure from the Materials Project or the Crystallography Open Database and relaxing it with the learned potential PET-OMat"}, "defect_in_r²SCAN": {"supercell_vectors_Å": [[-3.886, -7.771, -5.493], [3.886, -7.771, 5.493], [-7.771, 3.886, 5.493]], "the_16_nearest_atoms_from_the_guest_by_charge_Å": {"+2": [["Si", -1.99, 0.0, 1.51], ["Si", -0.02, -2.06, -1.4], ["Si", 2.0, 0.02, 1.5], ["Si", 0.02, 2.07, -1.4], ["Si", -0.01, 0.0, -2.7], ["Ge", 1.96, -1.98, 0.04], ["Ge", -1.96, 1.99, 0.04], ["Ge", -1.98, -2.0, 0.05], ["Ge", 2.0, 1.98, 0.03], ["Si", 0.01, 0.0, 2.85], ["Si", 1.94, 0.01, -4.03], ["Si", -1.95, 0.0, -4.03], ["Si", 3.9, -1.91, -1.36], ["Si", -3.9, 1.94, -1.37], ["Si", -3.89, -1.93, -1.39], ["Si", 0.01, -1.96, 4.14]], "+1": [["Si", 2.02, 0.0, 1.46], ["Si", 0.01, 2.02, -1.46], ["Si", -2.02, 0.0, 1.47], ["Si", 0.01, -2.03, -1.46], ["Si", 0.01, -0.01, -2.78], ["Si", 0.01, 0.01, 2.8], ["Ge", -1.98, -1.98, 0.02], ["Ge", -1.97, 1.99, 0.02], ["Ge", 1.98, -1.98, 0.01], ["Ge", 1.99, 1.98, 0.0], ["Si", -1.95, -0.01, -4.09], ["Si", 0.01, -1.95, 4.1], ["Si", 1.96, 0.0, -4.1], ["Si", 0.01, 1.96, 4.1], ["Si", 1.93, 3.89, 1.41], ["Si", -3.89, -1.94, -1.42]], "0": [["Si", -0.01, -2.0, -1.44], ["Si", -1.99, -0.04, 1.47], ["Si", 2.0, 0.02, 1.46], ["Si", 0.05, 2.02, -1.48], ["Ge", -1.93, 1.98, 0.01], ["Si", 0.05, 0.01, -2.78], ["Ge", 1.98, -1.97, 0.02], ["Si", 0.03, 0.0, 2.8], ["Ge", 2.01, 1.97, -0.01], ["Ge", -1.98, -2.02, 0.05], ["Si", -1.93, -0.01, -4.08], ["Si", 0.01, -1.94, 4.09], ["Si", 1.97, 0.01, -4.09], ["Si", -3.86, 1.94, -1.41], ["Si", 0.02, 1.95, 4.11], ["Si", 1.93, 3.88, 1.4]]}}}, "notes": {"on all the methods": ["Charges from +4 to −4 were calculated, in a supercell of 48 atoms whose images lie 10.3 Å apart. There, at one mean-value k-point, away from Γ, VASP relaxed 100 defect structures with PBEsol, and then, with r²SCAN, the best at each charge that the defect held. A relaxation stops, often at its first step in the second functional, once it is predicted to gain under 4 meV more in the first or 8 meV in the second (16 after its first step), and that gain is counted. One that runs out of steps may have up to 50 meV left. The size correction (after Kumagai and Oba) uses a static permittivity of 12.4. Of the structures in PBEsol, 60 began from random places, at charges of +3, +2, +1, 0 and −1. Where PBEsol left other forms near the best there, the lowest few were relaxed in r²SCAN too. That stage found no clearly lower state that is counted.", "With r²SCAN, VASP also ran the states that are stable or nearly so in a larger supercell, of 96 atoms whose images lie 13.5 Å apart, but at a charge of 0, a carrier that was held in the first cell didn't stay localised there by our test, which can be too strict. So they all keep the first cell's energies, of which that state's is less sure than usual.", "Only its likeliest places and some random ones were calculated, so a lower one may have been missed.", "A guest that takes a host atom's site, and leaves that atom between the others, can count as this defect too, but the search often misses such forms. The values aren't compared with those of the two as separate defects, which may cost less.", "Only the nearest neighbours are listed, so longer bonds may be left out.", "Every value leaves out spin–orbit coupling, which in r²SCAN narrows the host's gap by 0.04 eV (7%).", "The host was relaxed with its symmetry kept. On a coarser k-mesh that both codes took, VASP's gap with the supercell's PAW files differs from our DFT code's in HSE06 by +0.010 eV (+1.1%), and in DD-RSH-CAM by +0.031 eV (+3.5%).", "DD-RSH-CAM's share of exact exchange comes from the electronic permittivity in r²SCAN, and wasn't made self-consistent. Fitted to the screening in the random-phase approximation on r²SCAN's bands, its inverse range is 1.23 Å⁻¹.", "The search can still miss a lower structure. In 91 settled defects of a random sample, twelve further random starting structures at each charge that they held lowered the least energy at some Fermi level by over 0.1 eV in 11, in r²SCAN's first supercell. The median of those falls was 0.4 eV (17% of the gap), and the largest 1.9 eV. Counting unstable charges too, 27 of 424 states fell by over 0.1 eV. This record's values include no such further random structures.", "These energies are the first supercell's alone, at one k-point. ", "To scale any error here, 0.1 eV is 11% of this crystal's gap in HSE06. The tests and other runs of ours that the methods' notes cite mostly used earlier builds of the programs."], "on r²SCAN": ["Aligned by the mean electrostatic potential, HSE06's valence-band top lies 0.23 eV below r²SCAN's, and its conduction-band bottom 0.12 eV above r²SCAN's, whose gap is 0.57 eV with the supercell's settings. Unless it is said below, a deep level stays put while those edges move, so its depth changes by that edge's shift.", "No negative state was found to be stable in the gap (though the crossing (0/−1) lies only 0.28 eV inside the conduction band).", "At a charge of +2, with two unpaired electrons and 83% of the atoms' spin on one Ti, it has 6 Si at 2.50 to 2.85 Å and 4 Ge at 2.79 to 2.82 Å. At a charge of +1, with three unpaired electrons and 78% of the atoms' spin on one Ti, it has 6 Si at 2.49 to 2.80 Å and 4 Ge at 2.80 Å. At a charge of 0, with two unpaired electrons and 79% of the atoms' spin on one Ti, it has 6 Si at 2.47 to 2.80 Å and 4 Ge at 2.77 to 2.83 Å.", "These energies put the crystal 8 meV per atom above its competing phases of other formulas, which is within the functional's error, so it is taken as level with them, which narrows the chemical potentials' range or fixes them. From its element at 0 K, whatever else that would form, it costs 1.66 eV less.", "Where Ti has a partly filled d or f shell, its levels are less sure, since r²SCAN misplaces such a shell. That near the valence-band top, and at so high a charge, (+2/+1) may not lie in the gap at all, given the error of the correction for the cell's size.", "By these runs those charges are never stable, and in a larger cell the defect may not keep them.", "At a charge of +3, where it isn't stable, the last carriers may be the band's own, which only so small a cell holds near the defect. The size correction reaches 1.7 eV, so the energy at a charge of +3 is less sure. The level (+2/+1) lies inside r²SCAN's own valence band, and would leave the gap if it moved with that edge to HSE06's.", "The chemical potentials rest on energies at 0 K in r²SCAN, by our DFT code, of the elements, the host and any competing phases, each relaxed within its symmetry and searched for lower magnetic states in small cells. Those phases were picked from lists of known and predicted crystals by earlier calculations and learned potentials' estimates, so one may have been missed. Unmeasured cells that seem to be only the host with a little of the guest weren't counted."], "on HSE06": ["Our DFT code then relaxed the perfect cell and eleven of the defect's structures in HSE06, on the same lattice. The perfect cell's atoms hardly moved. The valence-band top and the gap of 0.91 eV are HSE06's by our DFT code for the crystal's own cell, whose atoms were relaxed likewise, but on a k-mesh and with its symmetry kept. That narrowed the gap by 0.01 eV.", "At each structure's end our DFT code searched for a lower electronic state, with the net spin free. The atoms were held in that search, so it can miss a state that is lower only once they have moved. For the states that count it found none more than 0.03 eV lower.", "As the Fermi level rises through the gap, the defect's charge goes from +2 to +1, then 0. (+2/+1) lies 0.11 eV above the valence-band top and 0.80 eV below the conduction-band bottom. (+1/0) isn't settled: at a charge of 0, a further electron may well be held like the one before it, but this method can't show by how much. It isn't known whether the defect can turn negative.", "Counting from the valence-band top, the study from r²SCAN's energies, in HSE06's gap of 0.92 eV on r²SCAN's structure, has (+2/+1) at 0.12 eV; (+1/0) at 0.86 eV.", "At a charge of +2, with two unpaired electrons and 63% of the atoms' spin on one Ti, it has 6 Si at 2.50 to 2.85 Å and 4 Ge at 2.81 Å. At a charge of +1, with three unpaired electrons and 52% of the atoms' spin on one Ti, it has 6 Si at 2.49 to 2.80 Å and 4 Ge at 2.80 Å.", "The defect's own relaxation in HSE06 gained 0.01 eV at +4, 0.01 eV at +3, 0.01 eV at +2, 0.00 eV at +1, 0.00 eV at 0, 0.00 eV at −1, 0.00 eV at −2, 0.00 eV at −3 and 0.00 eV at −4.", "Where Ti has a partly filled d or f shell, its levels are less sure, since its starting structures and spins come from semilocal functionals, and a hybrid too can misplace such a shell. That near the valence-band top, and at so high a charge, (+2/+1) may not lie in the gap at all, given the error of the correction for the cell's size.", "These further numbers aren't settled. By HSE06's own states, at +4, +3, +2, +1, 0, −1, −2, −3 and −4, (+1/0) lies 0.03 eV inside the conduction band."], "on DD-RSH-CAM": ["Our DFT code then relaxed the perfect cell and eleven of the defect's structures in DD-RSH-CAM, on the same lattice. The perfect cell's atoms hardly moved. The valence-band top and the gap of 0.86 eV are DD-RSH-CAM's by our DFT code for the crystal's own cell, whose atoms were relaxed likewise, but on a k-mesh and with its symmetry kept. That narrowed the gap by 0.03 eV. DD-RSH-CAM's share of exact exchange falls from 100% at short range to 8% at long range, which is the inverse of the crystal's electronic permittivity, and is half way between at 0.4 Å.", "At each structure's end our DFT code searched for a lower electronic state, with the net spin free. The atoms were held in that search, so it can miss a state that is lower only once they have moved. At a charge of +4 it found a state 0.06 eV lower, with a net moment of 0.0 μB, which isn't counted, since a carrier is in a band or a wide orbital there, which gains too much by exchange with itself in so small a cell. At a charge of −2 the state that counts is that search's, with opposed moments and no net spin, and lies 0.04 eV below the state with no net spin from which the search began, which is part of its gain on relaxing.", "As the Fermi level rises through the gap, the defect's charge goes from +2 to +1, then 0. (+2/+1) lies 0.13 eV above the valence-band top and 0.73 eV below the conduction-band bottom. (+1/0) isn't settled: at a charge of 0, a further electron may well be held like the one before it, but this method can't show by how much. It isn't known whether the defect can turn negative.", "Counting from the valence-band top, the study from r²SCAN's energies, in HSE06's gap of 0.9 eV, has (+2/+1) at 0.12 eV; (+1/0) at 0.86 eV. That puts (+2/+1) 0.80 eV and (+1/0) 0.06 eV below HSE06's conduction-band bottom.", "At a charge of +2, with two unpaired electrons and 65% of the atoms' spin on one Ti, it has 6 Si at 2.51 to 2.85 Å and 4 Ge at 2.81 Å. At a charge of +1, with three unpaired electrons and 52% of the atoms' spin on one Ti, it has 6 Si at 2.50 to 2.79 Å and 4 Ge at 2.80 Å.", "In DD-RSH-CAM some of the charge is in a band at a charge of −3, so that state is left out.", "The defect's own relaxation in DD-RSH-CAM gained 0.01 eV at +4, 0.01 eV at +3, 0.01 eV at +2, 0.00 eV at +1, 0.01 eV at 0, 0.01 eV at −1, 0.05 eV at −2 and 0.00 eV at −4.", "Where Ti has a partly filled d or f shell, its levels are less sure, since its starting structures and spins come from semilocal functionals, and a hybrid too can misplace such a shell. That near the valence-band top, and at so high a charge, (+2/+1) may not lie in the gap at all, given the error of the correction for the cell's size.", "These further numbers aren't settled. By DD-RSH-CAM's own states, at +4, +3, +2, +1, 0, −1, −2, −3 and −4, (+1/0) lies 0.02 eV inside the conduction band. The energy of so spread an electron depends on the cell. At its one k-point, the perfect crystal's lowest empty level lies 0.57 eV above the conduction-band bottom, and the electron gains up to 0.16 eV by exchange with itself."]}, "run_times": ["HSE06 single point, with a search for lower states, in our DFT code (48 atoms): 103 s on 8 vCPUs (Intel Xeon).", "HSE06 relaxation, with a search for lower states, in our DFT code, 12 runs (48 to 49 atoms): 117 to 952 s each on 8 vCPUs (AMD EPYC, Intel Xeon).", "HSE06 band edges of the host in our DFT code, 2 runs (4 atoms): 7 to 33 s each on 16 vCPUs (Intel Xeon).", "HSE06 relaxation of the host's own cell in our DFT code (4 atoms): 11 s on 8 vCPUs (Intel Xeon).", "DD-RSH-CAM single point, with a search for lower states, in our DFT code (48 atoms): 131 s on 8 vCPUs (Intel Xeon).", "DD-RSH-CAM relaxation, with a search for lower states, in our DFT code, 12 runs (48 to 49 atoms): 64 to 1,336 s each on 8 vCPUs (AMD EPYC, Intel Xeon).", "DD-RSH-CAM band edges of the host in our DFT code, 2 runs (4 atoms): 8 to 38 s each on 16 vCPUs (Intel Xeon).", "DD-RSH-CAM relaxation of the host's own cell in our DFT code (4 atoms): 11 s on 8 vCPUs (AMD EPYC).", "HSE06 single point of a reference in our DFT code (2 atoms): 21 s on 8 vCPUs (AMD EPYC).", "r²SCAN single point, with a search for lower states, in our DFT code, 4 runs (48 to 49 atoms): 25 to 88 s each on 8 vCPUs (AMD EPYC, Intel Xeon).", "r²SCAN single point of a reference in our DFT code (2 atoms): 5 s on 8 vCPUs (AMD EPYC)."]}